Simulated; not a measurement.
{"formula": "NiFe2O4", "space_group": "Imma", "property": "dielectric response", "method": {"name": "r²SCAN+U (U = 2.4 eV on Ni and 2.5 eV on Fe) finite displacements for the vibrations and the Born charges, by forces and Berry phases, and HSE06 perturbation theory for the electronic permittivity, at 0 K, in its magnetic order", "program": "dft", "known_error": "In our tests of this method on magnetic insulators in which HSE06 gave a value, most of them with a U, the electronic permittivity was typically 5% from the measured one (12 crystals, whose mean errors reached 10%), and the static one typically 7% (15, many measured at room temperature, whose mean errors reached 21%)."}, "notes": ["Perturbation theory here doesn't take r²SCAN with spin, so the electronic permittivity is HSE06's, on the same structure.", "The indices and the reflectance, at normal incidence, hold well below the gap and above the vibrations, and the polarisability is by Clausius and Mossotti's relation. A single permittivity is a mean over directions, and the single index and the reflectance follow from the mean electronic permittivity. The principal indices are listed lowest first, and the birefringence is their spread.", "Tensors have x along a and y in the plane of a and b, and a Born tensor is that of the atom at its site's listed position, with a row for each direction of the field. An element's sites are numbered in the structure's order.", "The listed frequencies are harmonic, at Γ and transverse, with each degenerate set given once. Stability away from Γ wasn't calculated.", "The remaining notes are on the crystal's structure and ground state.", "In our tests on oxides, the gap in r²SCAN with a U missed measured ones by 0.5 eV on average, and was about as often too wide as too narrow.", "r²SCAN+U can choose the wrong magnetic order, or give one to a crystal that really has none."], "values": {"static_permittivity": 13.2, "electronic_permittivity": 5.34, "ionic_permittivity": 7.91, "refractive_index": 2.31, "principal_refractive_indices": [2.272, 2.326, 2.335], "birefringence": 0.064, "reflectance_below_the_gap": 0.157, "electronic_polarisability_Å3_per_formula_unit": 10.3, "static_permittivity_tensor": [[15.0, 0, 0], [0, 11.9, 0], [0, 0, 12.8]], "electronic_permittivity_tensor": [[5.45, 0, 0], [0, 5.16, 0], [0, 0, 5.41]], "born_charges_e": [{"site": "Ni", "mean": 1.95, "tensor": [[2.09, 0, 0], [0, 1.94, 0.21], [0, 0.29, 1.81]]}, {"site": "Fe1", "mean": 3.78, "tensor": [[4.08, 0, -0.15], [0, 3.31, 0], [-0.12, 0, 3.97]]}, {"site": "Fe2", "mean": 3.27, "tensor": [[3.18, 0, 0], [0, 3.35, 0], [0, 0, 3.29]]}, {"site": "O1", "mean": -2.32, "tensor": [[-2.14, 0, 0], [0, -2.75, 0.5], [0, 0.75, -2.08]]}, {"site": "O2", "mean": -2.18, "tensor": [[-2.53, 0, 0.76], [0, -1.55, 0], [0.48, 0, -2.46]]}], "infrared_active_frequencies_cm-1": [151, 159, 173, 184, 198, 228, 332, 347, 348, 351, 367, 371, 379, 395, 404, 477, 543, 558, 571, 680], "permittivity_that_each_adds": [0.22, 0.12, 0.19, 0.19, 0.02, 0.23, 1.12, 0.0, 0.02, 1.06, 1.11, 1.17, 0.43, 0.04, 0.09, 0.01, 0.72, 0.65, 0.52, 0.01], "other_optical_frequencies_cm-1": [149, 208, 214, 219, 220, 315, 324, 332, 337, 339, 384, 469, 472, 481, 489, 565, 580, 603, 701], "highest_polar_longitudinal_frequency_cm-1": 707}, "measured": ["Measured on NiFe2O4 (spinel, Fd-3m): electronic permittivity 7 (at 5000 nm, real part at about 5 um, above lattice modes, infrared optical constants).", "Measured on NiFe2O4 (inverse spinel, Fd-3m): highest zone-centre phonon 704 cm⁻¹ (single crystal, 300 K, polarized Raman spectroscopy).", "Measured on NiFe2O4 (alloy, Fd-3m): highest zone-centre phonon 705 cm⁻¹ (295 K, polarized Raman).", "Measured on NiFe2O4 (trevorite, Fd-3m): refractive index 2.3 (at 589 nm).", "Measured on NiFe2O4 (spinel, Fd-3m): static permittivity 8.9 (polycrystal, 298 K)."], "structure": {"cell": {"a": 5.931, "b": 5.904, "c": 8.333}, "sites": [["Ni", "4a", 0, 0, 0], ["Fe", "4c", 0.25, 0.25, 0.25], ["Fe", "4e", 0, 0.25, 0.6211], ["O", "8h", 0, 0.0145, 0.2481], ["O", "8i", 0.2411, 0.25, 0.0095]], "relaxed_in": "r²SCAN+U (U = 2.4 eV on Ni and 2.5 eV on Fe)", "starting_structure": "a calculated one from the Materials Project"}, "ground_state": {"method": "r²SCAN+U", "program": "dft", "energy_above_hull_meV_per_atom": 0, "magnetic_order": "ferrimagnetic"}, "notes_on_the_results": {"notes": ["Of the 7.91 that the ions add to the mean permittivity, 1.17 comes from the vibration at 371 cm⁻¹ (kinetic energy 68% O, 18% Ni and 15% Fe), 1.12 from that at 332 cm⁻¹ (40% Ni, 36% O and 23% Fe) and 1.11 from that at 367 cm⁻¹ (52% O, 26% Ni and 22% Fe). The lowest vibration that adds 0.1 or more is at 151 cm⁻¹ (67% Fe and 25% Ni), and adds 0.22. The polar vibrations' mean frequency, weighted by what each adds and taken over inverse squares, is 321 cm⁻¹.", "The lowest optical vibration's kinetic energy is 67% Fe and 24% Ni, and the highest one's 100% O.", "The structure's symmetry forbids piezoelectricity.", "For comparison, the crystal was relaxed again and calculated wholly in PBEsol, with a U of 3.5 eV on Fe and 6.2 eV on Ni. Its volume there is 0.6% smaller. Its gap on the k-mesh is then 1.11 eV. That gives a mean electronic permittivity of 6.88 and a static one of 15.6, with the lowest vibration at 139 cm⁻¹. That relaxation, and any run in PBEsol with phonons or Berry phases, count in this record's times, but not in its values."]}, "run_times": {"this_property": ["r²SCAN+U finite-difference Γ-point phonons with their ground state (14 atoms, 5×5×5 k-mesh, spin-polarised): 49 s on one H100 GPU.", "r²SCAN+U single point with Berry-phase polarisation, 12 runs (14 atoms, 5×5×5 k-mesh, spin-polarised): 46 s to 3.5 min each on 4 vCPUs, summing to 27 min.", "r²SCAN+U single point with Berry-phase polarisation, 5 runs (14 atoms, 5×5×5 k-mesh, spin-polarised): 37 to 95 s each on 16 vCPUs, summing to 5.2 min.", "HSE06 single point (14 atoms, 3×3×3 k-mesh, spin-polarised): 17 s on 16 vCPUs (Intel Xeon).", "HSE06 DFPT permittivity and Born charges with their ground state (14 atoms, 3×3×3 k-mesh, 6×6×6 k-mesh for the field's response in a reduced basis, 2×2×2 k-mesh for the exact exchange in that response, spin-polarised): 56 min on 16 vCPUs (AMD EPYC).", "PBEsol+U single point, 2 runs (14 atoms, spin-polarised): 8 s (4×4×4 k-mesh) and 36 s (300 k-points) on 4 vCPUs (Intel Xeon).", "PBEsol+U relaxation (14 atoms, 4×4×4 k-mesh, spin-polarised, 5 steps): 13 s on 4 vCPUs (Intel Xeon 6975P-C).", "PBEsol+U single point with band energies (14 atoms, 300 k-points, bands at 93 k-points, spin-polarised): 26 s on 4 vCPUs (Intel Xeon 6975P-C).", "PBEsol+U single point with band energies (14 atoms, 300 k-points, bands at 4 k-points, spin-polarised): 5 s on 16 vCPUs (AMD EPYC).", "PBEsol+U DFPT Γ-point phonons, permittivity and Born charges with their ground state (14 atoms, 5×5×5 k-mesh, 6×6×6 k-mesh for the field's response in a reduced basis, spin-polarised): 2.3 min on one H100 GPU.", "Together these used 18 vCPU-hours and 3.1 min of an H100."]}}